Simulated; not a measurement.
{"material": "Mo₃Si on ZnS(110)", "family": "semiconductors under one contact", "design": {"semiconductor": "ZnS", "face": "(110)", "contact": "Mo3Si"}, "name": "Mo₃Si on ZnS(110)", "semiconductor": "ZnS", "semiconductor_face": "(110)", "contact": "Mo3Si", "contact_structure": "A15", "contact_space_group": "Pm-3n", "spin": "none, so any magnetic order is left out", "terminating_element": null, "segregated_element": null, "method": "Periodic cells of alternating semiconductor and contact, each with two interfaces and its own orientation of the contact, which takes the strain. The learned potential PET-MAD chose each cell's endings and arrangement. Our DFT code then relaxed all but the semiconductor's middle in r²SCAN (PAW, 480 eV). A barrier joins r²SCAN's Fermi level to the bulk's HSE06 band edges through the electrostatic potential in that middle, with spin–orbit coupling in the valence edge. It and the interface energy are means of the cell's two interfaces. The interface energy is against the bulk semiconductor and the strained contact, whose strain energy is the learned potential's, at the chemical potentials given, which are in the middle of any range that is left free, and against the pure element for any added atoms. That with no reservoir has each cell at the potentials that favour it least, of those that the two crystals allow. A relaxation has settled once its forces are under 0.12 eV/Å and the next step promises under 0.03 eV, or once they are under 0.35 eV/Å and two steps have gained under 0.03 eV.", "check_against_measurements": {"summary": "The calculated electron barriers were compared with 84 published values, for cleanly laid metals and a few silicides on 16 semiconductors, and their difference between two semiconductors under one contact was 0.42 eV off (root mean square), or 0.38 eV without two partly finished cases. Diamond, SiC, GaN and ZnO were then set aside, as their barriers had been 0.6 to 1.2 eV off in separate checks of changing the contact, and on the other eleven it was 0.30 eV off, against 0.58 eV for predicting none, with barriers that were 0.16 eV too low on average, and nearly 0.4 eV on ZnS, ZnTe and CdTe. The difference between two contacts on one III–V crystal was worse than predicting none, and so was that between two nitrides or other such compounds on Si or Ge. On Ge, counting a later comparison, six of the seven contacts that were calculated under 0.35 eV measure 0.49 to 0.60. The ordered alloys, InAs, GaSb, AlSb, AlP, BP, BAs, BeTe, CdSe, the polar faces of CdS, compound contacts on any of these but Si and Ge, hole barriers, interface energies and the effect of changing the face are unchecked.", "properties": {"electron barrier": {"bar": "missed, with an error in a change of 0.42 eV, against a bar of 0.40 and 1.50 for predicting no change, once two partly finished cases are counted", "least_change_taken_as_resolved": "0.45 eV"}}, "failed": {"a barrier's change between two contacts on one III–V crystal": "an error in a change of 0.22 eV, against a bar of 0.40 and 0.17 for predicting no change", "a barrier's change between two nitrides or other such compounds on Si or Ge": "an error in a change of 0.36 eV, against a bar of 0.40 and 0.26 for predicting no change"}}, "notes": ["with one cell, the barrier is that of the arrangement found, and another search could give a different one", "every interface is clean and at 0 K; the search lets the outer 3 to 4 Å of each crystal mix, which for a reactive metal can take up most or all of the contact, as that may be only 11 Å thick", "the search is short and can miss the lowest arrangement, and the barriers have no image lowering or band bending", "the k-mesh is shifted to leave out the zone's centre, so states at a band's very edge aren't sampled; a negative barrier means that the Fermi level lies in the band, and its size is rough", "VASP supplied the band edges' small steps from the k-mesh to the true extrema, and the spin–orbit shift"], "caution": "Some of these results are doubtful; see the notes after them.", "electron_barrier_eV": 1.21, "hole_barrier_eV": 2.15, "hse06_band_gap_eV": 3.36, "interface_energy_J_per_m2": 1.63, "interface_energy_with_no_reservoir_J_per_m2": 2.32, "values_are": "means over the cells", "cells_without_a_result": 0, "barrier_standard_error_eV": 0.29, "barrier_standard_error_is": "from the difference between a cell's two interfaces", "chemical_potentials_against_the_elements_eV": {"Zn": -0.98, "S": -0.98, "Mo": -0.22, "Si": -0.66}, "cells": [{"contact_face": "(110)", "contact_strains_percent": [-4.5, -4.5], "area_angstrom2": 61.6, "formula": "Mo46S46Si16Zn41", "electron_barrier_eV": 1.21, "hole_barrier_eV": 2.15, "interface_energy_J_per_m2": 1.63, "rough_electron_barriers_at_the_semiconductors_upper_and_lower_faces_from_the_field_in_its_middle_eV": [0.92, 1.51], "k_mesh": [4, 4, 1], "largest_force_eV_per_angstrom": 0.094, "relaxation_settled": true, "thickest_mixed_layer_angstrom": 0.0, "contact_atoms": 62, "contact_atoms_over_3.6_angstrom_from_the_semiconductors": 41, "structure_from_the_learned_potential": {"lattice_angstrom": [[3.81, 5.388, 0.0], [-7.62, 5.388, 0.0], [-0.114, 1.076, 42.208]], "species": ["Mo", "Mo", "Mo", "Mo", "Si", "Si", "Si", "Si", "Mo", "Mo", "Mo", "Mo", "Mo", "Mo", "S", "S", "S", "Zn", "S", "Zn", "S", "Zn", "Zn", "S", "Zn", "S", "S", "S", "S", "Zn", "Zn", "Zn", "Zn", "Zn", "Zn", "S", "S", "S", "S", "S", "S", "Zn", "Zn", "Zn", "S", "S", "S", "Zn", "Zn", "Zn", "S", "S", "S", "Zn", "Zn", "Zn", "S", "S", "S", "Zn", "Zn", "Zn", "S", "S", "S", "Zn", "Zn", "Zn", "S", "S", "S", "Zn", "Zn", "Zn", "S", "S", "S", "Zn", "Zn", "Zn", "S", "S", "S", "Zn", "Zn", "Zn", "S", "S", "Zn", "Zn", "Zn", "S", "Zn", "Zn", "Zn", "S", "S", "S", "S", "S", "S", "Mo", "Mo", "Mo", "Mo", "Si", "Si", "Si", "Si", "Mo", "Mo", "Mo", "Mo", "Mo", "Mo", "Mo", "Mo", "Mo", "Mo", "Mo", "Mo", "Si", "Si", "Si", "Si", "Mo", "Mo", "Mo", "Mo", "Mo", "Mo", "Mo", "Mo", "Mo", "Mo", "Mo", "Mo", "Si", "Si", "Si", "Si", "Mo", "Mo", "Mo", "Mo", "Mo", "Mo", "Mo", "Mo"], "cartesian_positions_angstrom": [[1.578, 4.294, -17.51], [-5.146, 6.909, -17.46], [-2.262, 6.98, -17.408], [-1.323, 4.218, -17.305], [0.081, 6.259, -16.662], [0.121, 2.189, -16.663], [-3.691, 8.959, -16.556], [-3.698, 4.939, -16.508], [2.56, 5.65, -15.635], [-6.151, 5.53, -15.595], [-2.489, 2.7, -15.56], [-1.333, 8.38, -15.559], [1.882, 3.101, -15.08], [-3.751, 6.948, -14.941], [-0.606, 4.061, -14.863], [1.764, 6.778, -13.5], [-1.846, 7.226, -13.468], [-3.857, 10.072, -13.485], [-5.685, 6.653, -13.418], [-0.2, 5.589, -13.145], [-3.755, 4.17, -11.554], [-1.969, 2.772, -11.447], [-5.774, 8.041, -11.382], [-0.016, 4.054, -11.411], [-1.785, 8.26, -11.316], [-3.855, 9.364, -11.342], [1.892, 6.761, -9.565], [-1.888, 6.763, -9.538], [-5.719, 6.696, -9.522], [-3.765, 5.349, -9.606], [-0.002, 5.402, -9.492], [-3.848, 10.803, -9.49], [-1.918, 2.705, -7.634], [-5.719, 8.07, -7.621], [-1.887, 8.095, -7.623], [-3.804, 4.068, -7.634], [-3.817, 9.423, -7.617], [0.001, 4.039, -7.612], [-1.903, 6.744, -5.718], [-5.717, 6.732, -5.713], [-1.906, 1.354, -5.725], [-3.805, 5.391, -5.714], [-7.625, 5.388, -5.71], [0.0, 5.394, -5.707], [-3.81, 4.041, -3.81], [-3.81, 9.429, -3.81], [0.0, 4.041, -3.81], [-1.905, 8.082, -3.81], [-5.715, 8.082, -3.81], [-1.905, 2.694, -3.81], [-1.905, 6.735, -1.905], [-5.715, 6.735, -1.905], [-1.905, 1.347, -1.905], [-3.81, 5.388, -1.905], [-3.81, 10.776, -1.905], [0.0, 5.388, -1.905], [-3.81, 4.041, 0.0], [-3.81, 9.429, 0.0], [0.0, 4.041, 0.0], [-1.905, 8.082, 0.0], [-5.715, 8.082, 0.0], [-1.905, 2.694, 0.0], [-1.905, 6.735, 1.905], [-5.715, 6.735, 1.905], [-1.905, 1.347, 1.905], [-3.81, 5.388, 1.905], [-7.62, 5.388, 1.905], [0.0, 5.388, 1.905], [-3.81, 4.041, 3.81], [-3.81, 9.429, 3.81], [0.0, 4.041, 3.81], [-1.905, 8.082, 3.81], [-5.715, 8.082, 3.81], [-1.905, 2.694, 3.81], [-1.913, 6.734, 5.742], [-5.707, 6.721, 5.695], [-1.905, 1.328, 5.681], [-3.81, 5.365, 5.735], [-7.612, 5.373, 5.721], [-0.008, 5.383, 5.71], [-0.0, 4.035, 7.63], [-3.796, 9.447, 7.674], [-3.82, 4.027, 7.693], [-1.902, 2.695, 7.538], [-5.696, 8.092, 7.555], [-1.922, 8.061, 7.657], [1.892, 6.697, 9.397], [-5.673, 6.759, 9.467], [-0.025, 5.362, 9.563], [-3.82, 5.358, 9.617], [-3.765, 10.802, 9.608], [-1.929, 6.7, 9.594], [1.935, 3.009, 11.115], [-1.82, 2.784, 11.133], [-1.96, 8.009, 11.493], [-0.034, 4.107, 11.531], [-3.709, 9.498, 11.584], [-3.847, 3.959, 11.71], [2.006, 6.363, 12.712], [-5.79, 6.85, 12.846], [-2.12, 6.618, 13.481], [-7.289, 5.302, 13.912], [-4.354, 5.172, 13.968], [-3.144, 2.73, 13.984], [-0.501, 2.525, 14.1], [-1.945, 8.789, 14.996], [-5.668, 7.379, 15.061], [-1.891, 4.552, 15.057], [1.834, 5.959, 15.09], [-0.519, 6.69, 15.694], [-3.34, 6.641, 15.759], [-4.3, 9.406, 15.82], [0.46, 3.924, 15.863], [-5.711, 5.365, 16.727], [-3.828, 3.971, 16.718], [-0.006, 1.282, 16.746], [-1.94, 2.59, 16.765], [-2.393, 8.02, 17.61], [1.395, 5.315, 17.66], [-5.223, 8.04, 17.667], [-1.431, 5.34, 17.617], [-3.809, 6.004, 18.498], [-0.016, 3.302, 18.52], [-3.813, 10.048, 18.513], [-0.024, 7.347, 18.51], [-5.242, 3.991, 19.383], [-1.434, 1.29, 19.406], [-6.201, 6.666, 19.403], [-2.398, 3.98, 19.389], [-3.814, 8.023, 20.307], [-0.014, 5.328, 20.305], [-1.916, 6.676, 20.3], [1.896, 3.983, 20.306], [-4.297, 5.326, 21.214], [-0.493, 2.63, 21.212], [-7.143, 5.33, 21.214], [-3.344, 2.645, 21.218], [-1.908, 8.696, 22.098], [1.892, 6.011, 22.075], [-5.716, 7.352, 22.078], [-1.917, 4.661, 22.107], [-3.323, 6.672, 22.993], [0.466, 3.993, 22.958], [-4.294, 9.358, 22.983], [-0.504, 6.664, 22.987], [-5.719, 5.336, 23.872], [-1.916, 2.645, 23.874], [-3.822, 3.998, 23.898], [-0.008, 1.285, 23.848]]}, "structure_relaxed_in_r2scan": {"lattice_angstrom": [[3.81, 5.388, 0.0], [-7.62, 5.388, 0.0], [-0.107, 1.091, 42.284]], "species": ["Mo", "Mo", "Mo", "Mo", "Si", "Si", "Si", "Si", "Mo", "Mo", "Mo", "Mo", "Mo", "Mo", "S", "S", "S", "Zn", "S", "Zn", "S", "Zn", "Zn", "S", "Zn", "S", "S", "S", "S", "Zn", "Zn", "Zn", "Zn", "Zn", "Zn", "S", "S", "S", "S", "S", "S", "Zn", "Zn", "Zn", "S", "S", "S", "Zn", "Zn", "Zn", "S", "S", "S", "Zn", "Zn", "Zn", "S", "S", "S", "Zn", "Zn", "Zn", "S", "S", "S", "Zn", "Zn", "Zn", "S", "S", "S", "Zn", "Zn", "Zn", "S", "S", "S", "Zn", "Zn", "Zn", "S", "S", "S", "Zn", "Zn", "Zn", "S", "S", "Zn", "Zn", "Zn", "S", "Zn", "Zn", "Zn", "S", "S", "S", "S", "S", "S", "Mo", "Mo", "Mo", "Mo", "Si", "Si", "Si", "Si", "Mo", "Mo", "Mo", "Mo", "Mo", "Mo", "Mo", "Mo", "Mo", "Mo", "Mo", "Mo", "Si", "Si", "Si", "Si", "Mo", "Mo", "Mo", "Mo", "Mo", "Mo", "Mo", "Mo", "Mo", "Mo", "Mo", "Mo", "Si", "Si", "Si", "Si", "Mo", "Mo", "Mo", "Mo", "Mo", "Mo", "Mo", "Mo"], "cartesian_positions_angstrom": [[1.608, 4.313, -17.491], [-5.145, 6.919, -17.466], [-2.24, 6.997, -17.397], [-1.313, 4.228, -17.258], [0.124, 6.276, -16.654], [0.134, 2.184, -16.678], [-3.692, 8.966, -16.542], [-3.699, 4.947, -16.528], [2.567, 5.673, -15.597], [-6.142, 5.497, -15.577], [-2.47, 2.739, -15.505], [-1.307, 8.349, -15.573], [1.878, 3.02, -15.068], [-3.786, 6.955, -14.925], [-0.591, 4.083, -14.81], [1.76, 6.777, -13.457], [-1.868, 7.254, -13.452], [-3.861, 10.105, -13.475], [-5.678, 6.59, -13.378], [-0.239, 5.621, -13.13], [-3.758, 4.175, -11.538], [-1.976, 2.776, -11.412], [-5.78, 8.015, -11.401], [-0.016, 4.048, -11.408], [-1.793, 8.261, -11.318], [-3.866, 9.358, -11.342], [1.889, 6.747, -9.547], [-1.888, 6.759, -9.532], [-5.725, 6.691, -9.51], [-3.77, 5.356, -9.597], [-0.007, 5.391, -9.493], [-3.846, 10.795, -9.497], [-1.921, 2.7, -7.63], [-5.72, 8.066, -7.623], [-1.89, 8.091, -7.626], [-3.806, 4.062, -7.628], [-3.819, 9.418, -7.614], [-0.002, 4.032, -7.607], [-1.903, 6.742, -5.714], [-5.718, 6.73, -5.708], [-1.907, 1.35, -5.718], [-3.806, 5.39, -5.723], [-7.625, 5.386, -5.72], [-0.002, 5.392, -5.715], [-3.81, 4.041, -3.81], [-3.81, 9.429, -3.81], [0.0, 4.041, -3.81], [-1.905, 8.082, -3.81], [-5.715, 8.082, -3.81], [-1.905, 2.694, -3.81], [-1.905, 6.735, -1.905], [-5.715, 6.735, -1.905], [-1.905, 1.347, -1.905], [-3.81, 5.388, -1.905], [-3.81, 10.776, -1.905], [0.0, 5.388, -1.905], [-3.81, 4.041, 0.0], [-3.81, 9.429, 0.0], [0.0, 4.041, 0.0], [-1.905, 8.082, 0.0], [-5.715, 8.082, 0.0], [-1.905, 2.694, 0.0], [-1.905, 6.735, 1.905], [-5.715, 6.735, 1.905], [-1.905, 1.347, 1.905], [-3.81, 5.388, 1.905], [-7.62, 5.388, 1.905], [0.0, 5.388, 1.905], [-3.81, 4.041, 3.81], [-3.81, 9.429, 3.81], [0.0, 4.041, 3.81], [-1.905, 8.082, 3.81], [-5.715, 8.082, 3.81], [-1.905, 2.694, 3.81], [-1.917, 6.732, 5.742], [-5.714, 6.717, 5.689], [-1.908, 1.321, 5.677], [-3.814, 5.364, 5.74], [-7.616, 5.368, 5.727], [-0.015, 5.38, 5.718], [-0.014, 4.032, 7.629], [-3.807, 9.433, 7.66], [-3.827, 4.017, 7.676], [-1.912, 2.686, 7.537], [-5.712, 8.091, 7.545], [-1.929, 8.05, 7.67], [1.874, 6.69, 9.391], [-5.689, 6.738, 9.436], [-0.04, 5.357, 9.578], [-3.827, 5.346, 9.61], [-3.785, 10.801, 9.59], [-1.937, 6.701, 9.61], [1.9, 2.978, 11.089], [-1.87, 2.779, 11.148], [-1.969, 8.027, 11.523], [-0.06, 4.077, 11.538], [-3.75, 9.477, 11.538], [-3.872, 3.993, 11.658], [1.942, 6.358, 12.713], [-5.831, 6.87, 12.845], [-2.086, 6.616, 13.522], [-7.357, 5.261, 13.845], [-4.393, 5.219, 13.944], [-3.136, 2.752, 13.968], [-0.411, 2.572, 14.037], [-1.909, 8.823, 15.013], [-5.644, 7.406, 15.054], [-1.898, 4.587, 15.037], [1.868, 6.028, 15.082], [-0.484, 6.742, 15.675], [-3.338, 6.674, 15.733], [-4.27, 9.439, 15.75], [0.467, 3.957, 15.773], [-5.699, 5.385, 16.772], [-3.798, 4.009, 16.778], [0.022, 1.314, 16.807], [-1.899, 2.637, 16.798], [-2.372, 8.051, 17.626], [1.41, 5.33, 17.667], [-5.198, 8.088, 17.682], [-1.414, 5.369, 17.612], [-3.785, 6.046, 18.534], [0.012, 3.341, 18.556], [-3.796, 10.077, 18.555], [0.001, 7.368, 18.532], [-5.222, 4.021, 19.423], [-1.418, 1.31, 19.434], [-6.172, 6.716, 19.439], [-2.366, 4.004, 19.424], [-3.792, 8.057, 20.345], [0.012, 5.363, 20.341], [-1.888, 6.713, 20.331], [1.922, 4.015, 20.354], [-4.263, 5.358, 21.261], [-0.465, 2.656, 21.247], [-7.118, 5.357, 21.256], [-3.325, 2.668, 21.26], [-1.881, 8.722, 22.137], [1.916, 6.039, 22.129], [-5.687, 7.382, 22.126], [-1.888, 4.686, 22.138], [-3.291, 6.703, 23.047], [0.487, 4.03, 23.015], [-4.265, 9.381, 23.033], [-0.484, 6.679, 23.052], [-5.69, 5.362, 23.918], [-1.89, 2.683, 23.914], [-3.791, 4.028, 23.938], [0.019, 1.311, 23.893]]}}], "notes_on_the_results": {"notes": ["in cell 1 the two interfaces together are rich in the semiconductor's anions, as the search could choose among a face's endings and add atoms; a real contact with fewer to draw on could have another barrier", "the search could add or remove atoms at the chemical potentials given, as if from a reservoir, and the interface energy includes what that gained; had the two crystals been their only source, with pure elements left over, the same cells would give 2.32 J/m², or less if those elements reacted in turn", "the calculated gap is 0.2 to 0.4 eV narrower than the measured one"]}, "run_times": ["structure search with the learned potential PET-MAD (149 atoms): 875 s on 16 vCPUs (AMD EPYC).", "r²SCAN relaxation in our DFT code (149 atoms): 287 s on 16 vCPUs (AMD EPYC).", "r²SCAN single point in our DFT code (149 atoms): 837 s on 16 vCPUs (AMD EPYC)."]}